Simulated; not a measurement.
{"formula": "LaAg4In8", "space_group": "I4/mmm", "property": "electric field gradients and quadrupole couplings", "method": {"name": "r²SCAN", "program": "dft", "known_error": "In our tests on 74 crystals, 83 quadrupole couplings of various elements lay typically 10% from the measured ones, and within 25% four times in five, though small ones can be far off."}, "notes": ["The gradients are for atoms at rest. Vzz is the tensor's principal value of largest size. A coupling is the size of eQVzz/h, for the isotope's tabulated quadrupole moment Q (Stone, IAEA, INDC(NDS)-0833, 2021). A site's number counts its element's sites in the structure's order.", "Spin–orbit coupling is left out, which can move the gradients at and beside In. In our tests it moved some heavy elements' by next to nothing, and Bi's in Bi₂Se₃ by over half."], "caution": "Some of these results are doubtful; see the notes after them.", "values": {"sites": {"La": {"Vzz_1e21_V_per_m2": null}, "Ag": {"Vzz_1e21_V_per_m2": 1.46, "asymmetry": 0.97}, "In1": {"Vzz_1e21_V_per_m2": 8.43, "asymmetry": 0.49, "Vzz_axis": "along c", "isotope": "115In", "quadrupole_coupling_size_MHz": 157, "highest_NQR_line_MHz": 25.7}, "In2": {"Vzz_1e21_V_per_m2": 6.3, "asymmetry": 0.36, "Vzz_axis": "at right angles to c", "isotope": "115In", "quadrupole_coupling_size_MHz": 118, "highest_NQR_line_MHz": 19.4}}}, "structure": {"cell": {"a": 9.979, "c": 5.942}, "sites": [["La", "2a", 0, 0, 0], ["Ag", "8f", 0.25, 0.25, 0.25], ["In", "8i", 0.3458, 0, 0], ["In", "8j", 0.2849, 0.5, 0]], "relaxed_in": "r²SCAN", "starting_structure": "a calculated one from the Alexandria database"}, "ground_state": {"method": "r²SCAN", "program": "dft", "energy_above_hull_meV_per_atom": 36, "magnetic_order": "none"}, "notes_on_the_results": {"notes": ["In 10²¹ V/m², Vzz comes out as +0.49 (asymmetry 0.00) at La. That isn't given as a value, since it changes much with the k-points.", "At In2, a coarser mesh of k-points changes the gradient by 5%.", "By Löwdin's projections, In1's p orbital along the axis of Vzz holds 0.58 electrons, and the two across it 0.75 each on average; In2's p orbital along the axis of Vzz holds 0.64 electrons, and the two across it 0.79 each on average. These counts move charge from anions to cations, so they compare only between sites with like neighbours, and to about 0.03 electron. In our tests an imbalance of under 0.2 electron followed the gradient poorly.", "At Ag, a coarser mesh of k-points may change the gradient by up to a quarter, or by 0.04 × 10²¹ V/m² where it is small.", "Where the asymmetry is near 1, Vzz's sign and axis say little."]}, "run_times": {"this_property": ["r²SCAN single point with electric field gradients (13 atoms, 768 k-points): 16 s on 16 vCPUs (AMD EPYC).", "r²SCAN single point with electric field gradients (13 atoms, 320 k-points): 28 s on 4 vCPUs (AMD EPYC).", "r²SCAN single point (13 atoms, 320 k-points): 22 s on 4 vCPUs (AMD EPYC).", "Together these used 7.6 vCPU-minutes."]}}